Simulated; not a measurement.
{"formula": "La2Co2In2C", "space_group": "C2/m", "property": "plasma frequency and Fermi velocity", "method": {"name": "r²SCAN", "program": "The DFT code and BoltzTraP2 26.3.1", "known_error": "In our tests on 28 metals, its plasma frequencies missed the measured ones by 13% in the median and were mostly too high, most of all in the magnets Fe and FeSn, at 1.7 and 2.6 times the measured."}, "notes": ["BoltzTraP2 interpolated the bands from 614 irreducible k-points. The sums over the Fermi surface are at 300 K, without spin–orbit coupling. The plasma frequency is Drude's, unscreened. All electrons are taken to have one mean free path λ, which isn't calculated. Correlations that make electrons heavier are left out.", "These are the figures of the magnetic order that is given, and can change much with that order.", "The remaining notes are on the crystal's structure and ground state.", "r²SCAN puts the magnetic metals Cr, Fe and Co too low in energy beside many of their compounds, so one that has been made can seem unstable, most of all where that element is among its competing phases."], "caution": "The crystal's structure or ground state is in some doubt; see the notes after the results.", "structure": {"cell": {"a": 11, "b": 4.379, "c": 7.418, "beta": 124.93}, "sites": [["La", "4i", 0.4375, 0, 0.1696], ["Co", "4i", 0.1801, 0, 0.2286], ["In", "4i", 0.1789, 0, 0.5894], ["C", "2a", 0, 0, 0]], "relaxed_in": "r²SCAN", "starting_structure": "a calculated one from the Alexandria database"}, "values": {"plasma_frequency_eV": 2.73, "rms_fermi_velocity_1e5_m_per_s": 3.05, "resistivity_times_mean_free_path_1e-16_ohm_m2": 21.9, "lowest_plasma_frequency_eV": 1.91, "highest_plasma_frequency_eV": 3.44, "resistivity_times_mean_free_path_along_best_axis_1e-16_ohm_m2": 14.5, "resistivity_times_mean_free_path_along_worst_axis_1e-16_ohm_m2": 39.0}, "ground_state": {"method": "r²SCAN", "program": "dft", "energy_above_hull_meV_per_atom": 112, "magnetic_order": "antiferromagnetic"}, "notes_on_the_results": {"notes": ["The plasma frequency is 3.44 eV along b, 2.61 at 11° from the normal to the bc plane and 1.91 at 11° from c, with a root mean square of 2.73. On their own k-mesh, these sums have 0.64 states per eV and atom at the Fermi level.", "The resistivity times λ is 14.5 × 10⁻¹⁶ Ω m² along b, 23.5 at 12° from the normal to the bc plane and 39.0 at 12° from c, with a harmonic mean of 21.9.", "The remaining notes are on the crystal's structure and ground state.", "DFT often gives a metal weak moments that the real one lacks, so this one's may not be real."]}, "run_times": {"this_property": ["r²SCAN single point with band energies, 5 runs (14 atoms, 384 k-points, spin-polarised): from 52 s (bands at 85 k-points) to 2.3 min (bands at 614 k-points) on 16 vCPUs (AMD EPYC), summing to 7.4 min.", "BoltzTraP2, band interpolation and Boltzmann transport, 3 runs (14 atoms, 18 bands): from 6 s (85 irreducible k-points) to 6 s (614 irreducible k-points) on 4 vCPUs (AMD EPYC), summing to 18 s.", "Together these used 2.0 vCPU-hours."]}}